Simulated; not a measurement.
{"material": "amorphous SiO₂/largely crystalline HfO₂ with an oxide layer of 75% La and 25% Ac", "family": "dipole layers between amorphous silica and largely crystalline hafnia", "design": {"dopant": "Ac", "codopant": "La", "share": 75}, "added_cations_1e14_per_cm2": {"Ac": 1.81, "La": 5.44}, "method": "Learned potentials made this structure. NEP89 quenched the two films, and PET-MAD relaxed them, and then, with every mass set to 25 u, melted the middle of the stack at 5000 K, held it at 3200 K for 4.5 ps, cooled it to 1400 K in 9 ps and then to 100 K, and relaxed it. r²SCAN at 500 eV (PAW, Γ point, dipole correction) then relaxed it for up to 12 steps, towards 0.12 eV/Å. Atoms tagged 0 stayed where the potentials put them, and those tagged 2 moved as one body. The undoped stacks' and crystalline oxides' values were calculated beforehand in the DFT code, with the same PAW files. A threshold shift is the vacuum step of a blank, which is the same stack with a layer of HfO₂, less this stack's.", "check_against_measurements": "This method missed its check: for six elements, differences between mean shifts were 0.32 V off, where 0.25 was allowed and predicting no change gives 0.44. That supports a large change's direction, and not its size. The other quantities are unchecked. No measured shift was compared for Ac.", "limits": "There is no silicon channel, gate metal or fixed charge, and the layer was put at the interface by hand. The potentials have no explicit long-range electrostatics. PET-MAD's energies favour large dipoles more than r²SCAN's do, so it probably exaggerates differences between layers. The slab's free faces can set its gap. The melt's height is fixed by an assumed volume for each oxide, which the added thickness mostly repeats.", "note": "This is one small glass. Its step scatters from glass to glass by 0.6 to 1.2 V, depending on the layer, so only the mean of many is a prediction. A state's shares are as the DFT code divides it among the atoms, and another division would give other shares.", "zero_of_the_shifts": "The blank only adds HfO₂ to HfO₂, which should shift nothing, yet its vacuum step lies 0.26 ± 0.05 V from that of the stack with no layer, for an unknown cause. So the zero of these shifts is unsure by about that much, and those from the blank were mostly more negative than the measured ones.", "threshold_shift_of_all_cells_V": {"mean": -0.598, "standard_error": 0.068, "cells": 128, "mean_from_the_stack_with_no_layer": -0.333}, "r2SCAN": {"vacuum_step_hafnia_less_silica_eV": -2.179, "slab_gap_eV": 3.2, "highest_filled_state_shares": {"O": 0.88, "Si": 0.03, "Hf": 0.0, "La": 0.09, "Ac": 0.0}, "lowest_empty_state_shares": {"O": 0.41, "Si": 0.0, "Hf": 0.59, "La": 0.0, "Ac": 0.0}, "threshold_shift_V": 0.686, "largest_force_left_eV_per_angstrom": 0.071, "dopants": {"Ac": {"effective_coordination_number": 5.87, "oxygen_bond_angstrom": 2.594, "share_of_its_oxygens_on_Si": 0.15, "share_of_its_oxygens_on_Hf": 0.85}, "La": {"effective_coordination_number": 5.11, "oxygen_bond_angstrom": 2.405, "share_of_its_oxygens_on_Si": 0.71, "share_of_its_oxygens_on_Hf": 0.38}}, "Si_O_Si_bridges": 38, "oxygens_on_one_Si": 20, "O_O_bonds": 0}, "HSE06_on_that_structure": {"vacuum_step_hafnia_less_silica_eV": -2.373, "slab_gap_eV": 4.189}, "structure_from_the_learned_potentials": {"cell_angstrom": [10.5, 10.5, 30.0], "elements": "O Si Si O O Si Si O O Si O O Si O O O O O Si O O O O O O O O O Si O O Si O O O Si Si O O O Si O O O Si O O Si O O Si Si Si O Si O O O O Si O O Si Si Si O Si Si O O O O Hf Hf O Hf Hf O O O Hf Hf O O O O O O O O O O Hf O O O Hf Hf Hf O O O O O O Hf O Hf O O O O O O O O O Hf Hf Hf O O O Hf O O O Hf O O Hf Hf Hf O O Hf O O Hf O O Hf O Hf La O Ac O O La O La O La O O La O Ac O O O La O", "tags": "10001011111010010011000010101010111011110000100001011100011010100010011012111211221212221212222112122111222112121122222121111112121121222211112211111111111111111111", "positions_angstrom": [[0.075, 10.209, 10.575], [2.773, 7.508, 6.34], [5.548, 6.995, 7.144], [3.584, 1.217, 8.085], [2.682, 1.706, 10.603], [3.217, 6.475, 8.85], [10.442, 4.789, 10.762], [7.82, 9.114, 19.049], [4.154, 10.096, 10.091], [1.396, 0.08, 14.704], [7.715, 2.64, 9.413], [2.497, 7.604, 7.939], [6.285, 10.148, 16.819], [8.548, 8.969, 6.182], [0.393, 4.509, 6.918], [3.592, 5.842, 16.678], [6.854, 7.806, 7.656], [10.115, 5.268, 9.282], [3.878, 1.105, 9.682], [1.567, 8.451, 12.051], [9.142, 8.653, 8.752], [6.147, 5.694, 6.382], [2.276, 0.732, 5.952], [8.913, 0.657, 7.719], [0.983, 3.599, 10.638], [10.33, 0.14, 5.575], [6.612, 10.152, 13.26], [8.212, 4.478, 7.626], [1.502, 7.326, 10.894], [4.796, 1.503, 5.802], [9.146, 4.416, 11.616], [2.027, 4.667, 6.872], [2.98, 6.808, 10.429], [2.666, 0.916, 15.255], [5.206, 2.018, 10.076], [0.05, 9.358, 9.173], [6.183, 3.216, 9.64], [1.086, 0.215, 13.093], [1.741, 9.028, 15.147], [2.029, 3.06, 12.9], [6.69, 4.342, 7.083], [7.545, 0.778, 5.459], [4.416, 7.71, 6.188], [2.776, 3.269, 6.462], [0.347, 9.65, 12.113], [5.593, 3.934, 8.225], [2.401, 5.958, 5.904], [9.656, 5.201, 7.734], [9.346, 6.672, 7.123], [7.734, 2.419, 12.648], [8.824, 0.057, 6.187], [2.413, 3.15, 11.28], [5.124, 5.617, 16.104], [0.765, 7.965, 9.66], [1.202, 10.078, 6.28], [2.55, 5.073, 8.36], [4.798, 6.534, 8.504], [0.622, 6.092, 11.525], [3.616, 4.163, 11.099], [6.364, 1.635, 6.216], [6.514, 4.193, 10.942], [6.475, 1.238, 7.798], [7.685, 3.948, 12.134], [3.366, 1.736, 6.569], [7.773, 1.135, 8.781], [0.888, 9.844, 7.87], [1.987, 4.252, 13.968], [8.456, 7.984, 7.448], [6.737, 3.186, 5.971], [2.73, 3.714, 15.363], [7.674, 0.084, 9.948], [1.851, 8.677, 5.686], [4.257, 6.964, 20.805], [4.4, 2.22, 24.116], [6.325, 6.321, 16.983], [7.68, 4.477, 20.035], [0.991, 9.285, 20.316], [2.649, 1.072, 24.54], [1.296, 5.086, 18.733], [6.108, 7.763, 20.608], [2.647, 10.138, 23.012], [6.153, 10.136, 23.01], [9.42, 1.56, 19.01], [4.4, 3.473, 22.534], [10.208, 7.484, 20.427], [6.152, 8.763, 24.48], [9.65, 8.762, 24.492], [7.911, 8.725, 22.529], [1.852, 2.373, 19.458], [2.648, 6.324, 24.541], [5.998, 5.038, 20.902], [4.4, 0.748, 22.725], [9.648, 4.882, 23.016], [7.9, 6.001, 22.721], [6.151, 1.071, 24.539], [0.153, 3.549, 17.097], [1.657, 4.931, 16.728], [4.4, 7.471, 24.112], [6.556, 2.676, 17.518], [0.892, 8.725, 22.529], [7.902, 3.475, 22.532], [0.961, 9.402, 18.351], [5.525, 0.646, 15.809], [9.775, 4.563, 20.577], [0.899, 0.752, 22.723], [2.647, 4.884, 23.019], [4.399, 5.998, 22.726], [4.06, 2.196, 15.682], [7.256, 4.883, 13.369], [6.152, 3.513, 24.487], [2.862, 5.268, 20.979], [7.902, 0.752, 22.72], [6.804, 2.531, 19.714], [7.862, 6.417, 19.391], [0.899, 3.473, 22.536], [2.646, 8.764, 24.48], [6.15, 6.323, 24.539], [7.902, 2.218, 24.114], [6.15, 4.885, 23.016], [6.725, 1.433, 14.056], [4.401, 8.723, 22.529], [6.981, 0.66, 17.959], [2.294, 7.656, 20.284], [7.717, 0.633, 19.958], [0.555, 4.674, 14.676], [6.137, 0.071, 20.916], [5.288, 6.363, 14.686], [7.902, 7.471, 24.112], [4.401, 6.986, 18.857], [9.646, 3.51, 24.49], [8.272, 8.003, 20.621], [0.179, 3.136, 19.032], [0.896, 7.472, 24.113], [1.076, 6.752, 16.486], [9.647, 6.319, 24.541], [9.65, 10.133, 23.014], [9.65, 1.068, 24.541], [0.898, 5.999, 22.725], [1.056, 5.973, 20.43], [5.031, 2.393, 13.966], [2.585, 10.332, 20.873], [6.256, 7.577, 18.497], [2.65, 3.513, 24.492], [0.899, 2.218, 24.118], [7.256, 7.918, 14.03], [7.854, 4.119, 18.039], [8.671, 4.527, 15.528], [9.461, 9.976, 20.855], [6.103, 7.457, 12.074], [0.572, 7.176, 14.104], [8.997, 6.752, 14.928], [9.539, 10.363, 17.193], [7.518, 9.385, 16.126], [6.096, 9.472, 10.997], [7.649, 2.234, 15.793], [9.649, 8.856, 12.84], [4.848, 5.578, 12.443], [5.246, 9.13, 17.526], [3.992, 1.873, 20.247], [2.619, 5.658, 13.524], [4.55, 2.237, 17.781], [5.529, 4.011, 16.18], [2.746, 8.197, 17.18], [0.056, 0.561, 15.465]]}, "structure_after_r2SCAN": {"cell_angstrom": [10.5, 10.5, 30.0], "elements": "O Si Si O O Si Si O O Si O O Si O O O O O Si O O O O O O O O O Si O O Si O O O Si Si O O O Si O O O Si O O Si O O Si Si Si O Si O O O O Si O O Si Si Si O Si Si O O O O Hf Hf O Hf Hf O O O Hf Hf O O O O O O O O O O Hf O O O Hf Hf Hf O O O O O O Hf O Hf O O O O O O O O O Hf Hf Hf O O O Hf O O O Hf O O Hf Hf Hf O O Hf O O Hf O O Hf O Hf La O Ac O O La O La O La O O La O Ac O O O La O", "tags": "10001011111010010011000010101010111011110000100001011100011010100010011012111211221212221212222112122111222112121122222121111112121121222211112211111111111111111111", "positions_angstrom": [[0.067, 10.222, 10.557], [2.773, 7.508, 6.34], [5.548, 6.995, 7.144], [3.584, 1.217, 8.085], [2.617, 1.724, 10.582], [3.217, 6.475, 8.85], [10.38, 4.809, 10.775], [7.524, 9.17, 19.071], [4.074, 10.104, 10.096], [1.215, 0.145, 14.686], [7.695, 2.638, 9.424], [2.497, 7.604, 7.939], [6.092, 10.18, 16.798], [8.548, 8.969, 6.182], [0.393, 4.509, 6.918], [3.415, 5.808, 16.714], [6.854, 7.806, 7.656], [10.115, 5.268, 9.282], [3.826, 1.117, 9.685], [1.541, 8.464, 12.051], [9.142, 8.653, 8.752], [6.147, 5.694, 6.382], [2.276, 0.732, 5.952], [8.913, 0.657, 7.719], [0.863, 3.568, 10.7], [10.33, 0.14, 5.575], [6.553, 10.203, 13.237], [8.212, 4.478, 7.626], [1.483, 7.331, 10.897], [4.796, 1.503, 5.802], [9.046, 4.516, 11.603], [2.027, 4.667, 6.872], [2.962, 6.807, 10.43], [2.539, 0.888, 15.238], [5.168, 2.011, 10.082], [0.05, 9.358, 9.173], [6.158, 3.2, 9.634], [1.012, 0.244, 13.064], [1.417, 9.093, 15.199], [1.96, 3.04, 12.921], [6.69, 4.342, 7.083], [7.545, 0.778, 5.459], [4.416, 7.71, 6.188], [2.776, 3.269, 6.462], [0.308, 9.657, 12.09], [5.593, 3.934, 8.225], [2.401, 5.958, 5.904], [9.656, 5.201, 7.734], [9.346, 6.672, 7.123], [7.695, 2.554, 12.774], [8.824, 0.057, 6.187], [2.32, 3.142, 11.295], [4.94, 5.642, 16.115], [0.762, 7.964, 9.654], [1.202, 10.078, 6.28], [2.55, 5.073, 8.36], [4.798, 6.534, 8.504], [0.593, 6.103, 11.52], [3.504, 4.172, 11.098], [6.364, 1.635, 6.216], [6.44, 4.192, 10.936], [6.475, 1.238, 7.798], [7.597, 4.04, 12.143], [3.366, 1.736, 6.569], [7.773, 1.135, 8.781], [0.888, 9.844, 7.87], [1.863, 4.242, 13.977], [8.456, 7.984, 7.448], [6.737, 3.186, 5.971], [2.564, 3.691, 15.384], [7.661, 0.084, 9.942], [1.851, 8.677, 5.686], [3.962, 7.026, 20.779], [4.092, 2.318, 24.12], [6.101, 6.364, 17.027], [7.403, 4.546, 20.039], [0.686, 9.37, 20.302], [2.34, 1.17, 24.544], [0.99, 5.189, 18.718], [5.805, 7.826, 20.63], [2.338, 10.236, 23.016], [5.844, 10.234, 23.014], [9.13, 1.662, 19.038], [4.091, 3.571, 22.538], [9.91, 7.577, 20.441], [5.843, 8.862, 24.484], [9.341, 8.861, 24.496], [7.602, 8.823, 22.533], [1.578, 2.483, 19.454], [2.339, 6.423, 24.545], [5.693, 5.109, 20.9], [4.091, 0.847, 22.729], [9.339, 4.981, 23.02], [7.591, 6.099, 22.725], [5.842, 1.17, 24.543], [-0.026, 3.542, 17.092], [1.489, 4.933, 16.726], [4.091, 7.569, 24.116], [6.363, 2.736, 17.517], [0.583, 8.823, 22.533], [7.593, 3.573, 22.536], [0.677, 9.53, 18.346], [5.37, 0.646, 15.74], [9.479, 4.661, 20.612], [0.59, 0.85, 22.727], [2.338, 4.982, 23.023], [4.09, 6.096, 22.73], [3.917, 2.191, 15.626], [7.119, 5.02, 13.325], [5.842, 3.611, 24.491], [2.547, 5.359, 20.99], [7.593, 0.85, 22.724], [6.518, 2.59, 19.71], [7.576, 6.486, 19.433], [0.59, 3.572, 22.54], [2.337, 8.862, 24.484], [5.841, 6.421, 24.543], [7.593, 2.317, 24.118], [5.841, 4.983, 23.02], [6.629, 1.461, 14.064], [4.092, 8.822, 22.533], [6.732, 0.704, 17.95], [1.996, 7.75, 20.243], [7.448, 0.687, 19.932], [0.427, 4.675, 14.666], [5.856, 0.16, 20.921], [5.109, 6.402, 14.707], [7.592, 7.569, 24.116], [4.115, 7.082, 18.845], [9.337, 3.609, 24.494], [7.97, 8.076, 20.636], [-0.092, 3.233, 19.032], [0.588, 7.57, 24.117], [0.924, 6.751, 16.46], [9.338, 6.417, 24.545], [9.341, 10.231, 23.018], [9.341, 1.166, 24.545], [0.588, 6.098, 22.729], [0.752, 6.068, 20.41], [4.942, 2.43, 13.942], [2.264, 10.422, 20.897], [5.99, 7.634, 18.504], [2.341, 3.612, 24.496], [0.59, 2.316, 24.122], [7.101, 7.91, 14.042], [7.667, 4.175, 18.068], [8.529, 4.52, 15.495], [9.165, 10.066, 20.873], [5.944, 7.516, 12.097], [0.432, 7.172, 14.066], [8.866, 6.768, 14.892], [9.326, 10.575, 17.088], [7.356, 9.424, 16.15], [6.024, 9.512, 10.993], [7.51, 2.205, 15.854], [9.607, 8.862, 12.804], [4.722, 5.593, 12.443], [5.025, 9.169, 17.472], [3.772, 1.95, 20.227], [2.51, 5.64, 13.544], [4.355, 2.257, 17.718], [5.405, 4.05, 16.158], [2.457, 8.249, 17.204], [-0.114, 0.76, 15.371]]}, "run_times": ["melt and quench of 2 cells with the learned potential PET-MAD, 64 runs (164 atoms): 1,995 to 6,386 s each on 4 vCPUs (AMD EPYC, Intel Xeon).", "r²SCAN relaxation, 128 runs (164 atoms): 280 to 3,078 s each on 16 vCPUs (AMD EPYC, Intel Xeon).", "HSE06 single point, 4 runs (164 atoms): 790 to 1,304 s each on 16 vCPUs (AMD EPYC, Intel Xeon)."]}